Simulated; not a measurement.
{"formula": "Sr2CaP2", "space_group": "Ibam", "property": "point defect", "of": {"defect": "O on P's site"}, "method": {"name": "HSE06 supercell at one k-point, with the atoms held where r²SCAN+rVV10 left them after a search in PBEsol, and corrected for its size", "program": "VASP 6.6.1, with our DFT code for the band gap and the permittivities, and pydefect 0.10.1 for the correction"}, "notes": ["Charges from +1 to −1 were calculated, in a supercell of 50 atoms whose images lie 11.9 Å apart. There, at one mean-value k-point, away from Γ, VASP relaxed twelve defect structures with PBEsol, and then, with r²SCAN+rVV10, the best at each charge that the defect held. A relaxation stops, often at its first step in the second functional, once it is predicted to gain under 4 meV more in the first or 8 meV in the second, and that gain is counted. One that runs out of steps may have up to 50 meV left. The size correction (after Kumagai and Oba) uses a static permittivity of 11 to 43 by axis.", "The remaining notes are on the crystal's structure and ground state.", "The gap in r²SCAN+rVV10 is typically 20 to 30% too narrow, by our tests."], "values": {"host_band_gap_eV": 1.96, "stable_charges": [1, 0, -1], "transition_levels": [{"charges": "+1/0", "above_valence_band_eV": 1.15, "below_conduction_band_eV": 0.81}, {"charges": "0/-1", "above_valence_band_eV": 1.74, "below_conduction_band_eV": 0.22}]}, "structure": {"cell": {"a": 7.665, "b": 11.888, "c": 6.544}, "sites": [["Sr", "8j", 0.1401, 0.3535, 0], ["Ca", "4a", 0, 0, 0.25], ["P", "8j", 0.2471, 0.1105, 0]], "relaxed_in": "r²SCAN+rVV10", "starting_structure": "a calculated one from the Alexandria database"}, "ground_state": {"method": "r²SCAN+rVV10", "program": "our DFT code", "energy_above_hull_meV_per_atom": 49, "magnetic_order": "none"}, "notes_on_the_results": {"notes": ["VASP then ran HSE06 on three of the defect's structures and on the perfect cell, with the atoms held. Those are the states that were stable in r²SCAN or might become so, and the hybrid hasn't tested any other charge. The valence-band top is the perfect cell's highest level, moved by r²SCAN's step from its k-point to the true top, and the gap of 2.0 eV is HSE06's by our DFT code.", "As the Fermi level rises through the gap, the defect's charge goes from +1 to 0, then −1. (+1/0) lies 1.15 eV above the valence-band top and 0.81 eV below the conduction-band bottom. (0/−1) lies 1.74 eV above the valence-band top and 0.22 eV below the conduction-band bottom.", "Counting from the valence-band top, the study from r²SCAN+rVV10's energies, in the same gap, has (+1/0) at 1.08 eV; (0/−1) at 1.76 eV.", "At a charge of +1, it has 2 Ca at 2.16 Å and 2 Sr at 2.38 to 2.73 Å, where P had 2 Ca at 2.83 Å and 5 Sr at 3.00 to 3.41 Å (of which 4 Sr are now 4.46 to 4.95 Å away), and lies 1.8 Å off the site. At a charge of 0, with one unpaired electron and 35% of the atoms' spin on one Sr and one O, it has 2 Ca at 2.16 Å and 2 Sr at 2.35 to 2.49 Å, where P had 2 Ca at 2.83 Å and 5 Sr at 3.00 to 3.41 Å (of which 4 Sr are now 4.60 to 5.08 Å away), and lies 2.1 Å off the site. At a charge of −1, it has 2 Ca at 2.16 Å and 2 Sr at 2.32 to 2.40 Å, where P had 2 Ca at 2.83 Å and 5 Sr at 3.00 to 3.41 Å (of which 4 Sr are now 4.66 to 5.14 Å away), and lies 2.2 Å off the site.", "At a charge of 0 and −1 it has moved so far that it is really an interstitial beside a vacancy. Only the nearest neighbours are listed, so longer bonds may be left out."], "on_the_method": {"known_error": "Twenty donors' levels were 0.13 eV from measured ones on average, but the eight deeper than 0.1 eV were 0.3 off and the worst 1.2."}}, "run_times": {"this_property": ["Our DFT code, r²SCAN single point, 2 runs (10 atoms): 6 s (32 k-points) and 10 s (144 k-points) on 4 vCPUs (AMD EPYC).", "Our DFT code, r²SCAN single point with band energies, 3 runs (10 atoms): from 7 s (32 k-points, bands at 4 k-points) to 14 s (32 k-points, bands at 63 k-points) on 4 vCPUs, summing to 33 s.", "Our DFT code, HSE06 single point with band energies (10 atoms, 32 k-points, bands at 1 k-point): 48 s on 16 vCPUs (Intel Xeon).", "Our DFT code, r²SCAN DFPT Γ-point phonons, permittivity and Born charges with their ground state (10 atoms, 48 k-points, further k-points of its own for the field's response): 56 s on 16 vCPUs (AMD EPYC).", "Our DFT code, r²SCAN DFPT Γ-point phonons with their ground state (10 atoms, 240 k-points): 97 s on 16 vCPUs (Intel Xeon).", "pydefect, finite-size charge corrections, 12 runs: 2 to 4 s each on 4 vCPUs, summing to 28 s.", "Its runs, timed or not, include those on the perfect crystal, and the semilocal search for the defect's structures."]}}